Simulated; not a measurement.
{"formula": "Sb4Se3S3", "space_group": "Pmc2_1", "property": "effective masses", "method": {"name": "r²SCAN+rVV10 without spin–orbit coupling or phonons, as the bare bands' conductivity masses, averaged over each edge's carriers at 300 K", "program": "The DFT code and BoltzTraP2 26.3.1", "known_error": "In our tests against HSE06 with spin–orbit coupling, r²SCAN's mean masses were 8% off for the electrons of 12 semiconductors and 13% off for the holes of nine, which were mostly too light."}, "notes": ["A carrier's mass is the harmonic mean over directions.", "The distance to the next band is the least at one k-point, among the states within 0.1 eV of the edge.", "Spin–orbit coupling on its heavy atoms can change the masses markedly.", "Coordinates of k are in the reciprocal axes of the conventional cell.", "The remaining notes are on the crystal's structure and ground state.", "Without spin–orbit coupling, a narrow gap in r²SCAN+rVV10 of a compound of Sb, Te, Hg or Tl can be too wide as well as too narrow."], "caution": "Some of these results are doubtful; see the notes after them.", "structure": {"cell": {"a": 3.913, "b": 11.407, "c": 11.611}, "sites": [["Sb", "2a", 0, 0.0885, 0], ["Sb", "2a", 0, 0.2937, 0.3222], ["Sb", "2b", 0.5, 0.2098, 0.6225], ["Sb", "2b", 0.5, 0.4212, 0.9395], ["Se", "2a", 0, 0.049, 0.6869], ["Se", "2a", 0, 0.3815, 0.5285], ["Se", "2b", 0.5, 0.1233, 0.4152], ["S", "2a", 0, 0.3099, 0.8472], ["S", "2b", 0.5, 0.1968, 0.0932], ["S", "2b", 0.5, 0.4454, 0.2651]], "relaxed_in": "r²SCAN+rVV10", "starting_structure": "a calculated one from the Materials Project"}, "values": {"electron_mass_mₑ": 0.41, "electron_masses_by_direction_mₑ": {"along a": 0.17, "along b": 0.87, "along c": 6.8}, "electron_density_of_states_mass_mₑ": 1.1, "effective_density_of_conduction_states_at_300_K_per_cm3": 2.9e+19, "conduction_bottom_at": "zone-boundary point k = (0, 0.5, 0)", "distance_to_the_next_conduction_band_eV": 0.0, "hole_mass_mₑ": 1.3, "hole_masses_by_direction_mₑ": {"along b": 0.76, "along a": 1.2, "along c": 4.4}, "hole_density_of_states_mass_mₑ": 3.2, "effective_density_of_valence_states_at_300_K_per_cm3": 1.4e+20, "valence_top_at": "near k = (0, 0.17, 0.33)", "distance_to_the_next_valence_band_eV": 0.0}, "ground_state": {"method": "r²SCAN+rVV10", "program": "dft", "energy_above_hull_meV_per_atom": 7, "magnetic_order": "none"}, "notes_on_the_results": {"notes": ["HSE06 puts the valence top at Γ, so the holes' masses may differ from these."]}, "run_times": {"this_property": ["r²SCAN+rVV10 single point with band energies, 6 runs (20 atoms, 20 k-points): from 18 s (bands at 28 k-points) to 95 s (bands at 320 k-points) on 16 vCPUs (AMD EPYC), summing to 6.7 min.", "r²SCAN+rVV10 single point with band energies (20 atoms, 20 k-points, bands at 1 k-point): 25 s on 4 vCPUs (AMD EPYC).", "BoltzTraP2, band interpolation and Boltzmann transport (20 atoms, 9 bands, 656 irreducible k-points): 11 s on 4 vCPUs (AMD EPYC).", "Together these used 1.8 vCPU-hours."]}}